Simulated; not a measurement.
{"material": "P6/mmm YSi₂(10-11) on Cmcm Pd₃S(110)", "family": "joints between two conductors", "design": {"substrate": "Pd3S", "film": "YSi2 P6/mmm", "fit": 1}, "method": "One abrupt interface between two stoichiometric slabs in vacuum, at 0 K, with the film strained to the substrate. Indices are on the axes of each space group's standard setting. Each crystal was relaxed beforehand in r²SCAN+rVV10 in VASP. The learned potential PET-MAD ranked its faces and endings, and with D3 chose the arrangement, and but for magnetic metals and some other magnets set the film's thinning and inner displacements and each slab's far face, which DFT holds as they are. r²SCAN+rVV10 in our DFT code (PAW, 480 eV, dipole correction) relaxed up to 6 Å on each side of the interface, and the same atoms of each slab alone, for up to three pairs of endings. The values are those of the pair with the highest work of separation less the cost of its two cuts, which is the potential's less what the bare slabs gain in DFT.", "check_against_measurements": {"summary": "The works were compared with published values for 30 pairs. The 6 pairs of solid elements, whose values rest on estimated surface energies, were 0.27 J/m² off (root mean square), but the 24 of a metal on a carbide, nitride or boride, mostly measured as liquid drops and then raised by 28% (the median by which the solid metals' calculated surface energies exceed their liquids' measured surface tensions), were 1.3 J/m² too high on average, and their differences hardly beat predicting none (1.15 against 1.26 J/m²). The work functions of 41 faces, nearly all of elements, were 0.31 eV off, and 0.11 eV too low on average. Works between other compounds, and the distance, are unchecked. About a fifth of the library was added after this comparison: most of its magnets, ordered alloys and semimetals, every crystal of over 24 atoms, and those with Pr, Nd or a noble gas.", "properties": {"work of separation": {"bar": "missed, with an error in a change of 1.18 J/m², against a bar of 0.45 and 1.44 for predicting no change", "least_change_taken_as_resolved": "1.45 J/m²"}, "contact potential": {"bar": "missed, with an error in a change of 0.41 eV, against a bar of 0.30 and 0.82 for predicting no change", "least_change_taken_as_resolved": "0.45 eV"}}}, "warnings": ["Nothing tests how far the two crystals would react in time, or whether this interface could be grown. Other faces, endings or oxygen contents can give very different values."], "caution": "Some of these results are doubtful; see the notes after them.", "substrate": {"formula": "Pd3S", "space_group": "Cmcm", "lattice_lengths_A": [7.367, 5.358, 6.299], "face": "(110)", "cells_in_the_ending": 1, "outer_planes_before_relaxing": "Pd, Pd at 0.3 Å, S at 1.0 Å, Pd at 1.7 Å", "on_the_relaxed_bare_face": "each element's outermost atom lies at a depth of 0.0 Å for Pd and 0.2 Å for S", "bare_work_function_eV": 4.98}, "film": {"formula": "YSi2", "space_group": "P6/mmm", "lattice_lengths_A": [4.067, 4.067, 3.975], "face": "(10-11)", "cells_in_the_ending": 1, "outer_planes_before_relaxing": "Si, Y at 0.4 Å, Si at 0.9 Å, Si at 2.6 Å", "on_the_relaxed_bare_face": "each element's outermost atom lies at a depth of 0.0 Å for Si and 0.6 Å for Y", "note": "The lattice lengths are the unstrained crystal's, and the bare levels the strained film's.", "bare_work_function_eV": 4.11}, "fit": "4 cells of YSi₂(10-11) on 3 of Pd₃S(110), with [1-210] along [1-1-2], in 86.1 Å² and 132 atoms; the film is strained by +4.4% and −4.6% in the plane and +0.7% along its normal", "values": {"work_of_separation_J_per_m2": 3.05, "shortest_distance_across_A": 2.26, "contact_potential_eV": -0.86}, "standard_errors": {}, "definitions": {"work_of_separation_J_per_m2": "The energy to part the interface into two relaxed slabs, with the film still strained.", "shortest_distance_across_A": "The shortest distance between an atom of the substrate and one of the film.", "contact_potential_eV": "The film's work function less the substrate's, on the bare faces that join."}, "search": ["the learned potential PET-MAD, with D3's dispersion, relaxed 48 placings of 3 pairs of endings, and has a work of separation of 3.12 J/m² for this one", "Pd₃S ends, before relaxing and in one cell of its face, in Pd, Pd at 0.3 Å, S at 1.0 Å, Pd at 1.7 Å", "YSi₂ ends, before relaxing and in one cell of its face, in Si, Y at 0.4 Å, Si at 0.9 Å, Si at 2.6 Å"], "other_endings": ["in the same DFT with Pd₃S ending in Pd, S at 0.6 Å, Pd at 1.3 Å, Pd₂ at 2.0 Å, which ranks 0.38 J/m² behind: contact potential −0.76 eV and work of separation 2.58 J/m², with a bare work function of 4.88 eV for Pd₃S and Si–Pd nearest across (its joined cell's furthest atom, of Si, moved 1.72 Å; less sure, for a rearranged joined cell and the start of a reaction or of mixing)", "in the same DFT with Pd₃S ending in S, Pd at 0.7 Å, Pd₂ at 1.3 Å, Pd at 2.0 Å, which ranks 0.56 J/m² behind: contact potential −1.41 eV and work of separation 2.52 J/m², with a bare work function of 5.52 eV for Pd₃S and Si–S nearest across (its joined cell's furthest atom, of Si, moved 1.68 Å; less sure, for a rearranged joined cell, the start of a reaction or of mixing and a slab that may have changed form)"], "bonding": "shortest distance across 2.26 Å (Si–Pd, the film's atom first); contacts within 1.17 times their covalent radii and 0.7 Å of both atoms' shortest: Si–Pd 17.4 per nm² at 2.26–2.69 Å, Y–Pd 8.1 per nm² at 2.76–3.31 Å, Y–S 2.3 per nm² at 2.83–2.89 Å", "structure": {"cell_A": [[4.555, 6.299, 0.0], [-9.109, 6.299, 0.0], [0.0, 0.0, 38.4]], "symbols": "S Pd Pd Pd Pd S Pd Pd S Pd Pd Pd Pd S Pd Pd S Pd Pd Pd Pd S Pd Pd S Pd Pd Pd Pd S Pd Pd S Pd Pd Pd Pd S Pd Pd S Pd Pd Pd Pd S Pd Pd S Pd Pd Pd Pd S Pd Pd S Pd Pd Pd Pd S Pd Pd S Pd Pd Pd Pd S Pd Pd Si Y Si Si Y Si Si Y Si Si Y Si Si Y Si Si Y Si Si Y Si Si Y Si Si Y Si Si Y Si Si Y Si Si Y Si Si Y Si Si Y Si Si Y Si Si Y Si Si Y Si Si Y Si Si Y Si Si Y Si", "substrate_atoms": 72, "positions_from_the_learned_potential_A": [[-1.41, 7.88, 6.56], [-2.53, 11.02, 7.32], [-0.29, 6.32, 7.86], [-0.29, 9.42, 7.87], [-2.64, 7.87, 8.47], [-3.91, 11.02, 9.17], [-6.22, 4.73, 9.89], [-0.42, 7.87, 10.22], [-2.74, 7.88, 10.83], [-3.99, 11.02, 11.52], [-1.75, 6.3, 12.19], [-1.75, 9.45, 12.19], [-4.06, 7.87, 12.84], [-5.33, 4.7, 13.56], [-3.12, 11.05, 14.15], [-1.76, 7.85, 14.56], [-4.25, 7.82, 15.03], [-5.58, 4.58, 15.89], [-3.37, 6.21, 16.23], [-3.29, 9.27, 16.43], [-0.9, 7.76, 17.38], [-2.53, 10.95, 17.72], [-4.16, 9.72, 19.12], [-3.17, 7.12, 18.74], [-5.96, 7.88, 6.56], [2.02, 4.72, 7.32], [-4.85, 6.32, 7.86], [-4.85, 9.42, 7.87], [-7.19, 7.87, 8.47], [0.65, 4.72, 9.17], [2.88, 4.73, 9.89], [-4.97, 7.87, 10.22], [-7.29, 7.88, 10.83], [0.56, 4.72, 11.52], [-6.3, 6.3, 12.19], [-6.3, 9.45, 12.19], [0.5, 1.57, 12.84], [-5.33, 11.04, 13.53], [1.43, 4.9, 14.19], [-6.45, 7.93, 14.52], [0.36, 1.73, 15.15], [-5.4, 10.97, 15.84], [-7.89, 6.37, 16.45], [1.36, 3.31, 16.48], [-5.55, 7.75, 17.18], [2.75, 4.59, 17.92], [-0.22, 5.29, 18.92], [-7.8, 8.05, 18.67], [-1.41, 1.58, 6.56], [-2.53, 4.72, 7.32], [4.26, 6.32, 7.86], [-0.29, 3.12, 7.87], [1.92, 7.87, 8.47], [-3.91, 4.72, 9.17], [-1.67, 4.73, 9.89], [-0.42, 1.57, 10.22], [1.82, 7.88, 10.83], [-3.99, 4.72, 11.52], [2.81, 6.3, 12.19], [-1.75, 3.15, 12.19], [0.5, 7.87, 12.84], [-0.79, 4.74, 13.58], [-3.1, 4.56, 14.13], [-1.88, 1.53, 14.58], [0.43, 7.74, 15.32], [-0.92, 4.89, 15.96], [1.5, 6.27, 16.79], [-3.28, 3.19, 16.53], [-0.96, 1.85, 17.2], [-2.41, 4.91, 17.87], [-5.03, 3.93, 18.7], [1.49, 8.24, 18.98], [-4.51, 5.97, 31.84], [-5.11, 8.74, 31.13], [-2.46, 6.9, 31.13], [-7.1, 7.77, 29.08], [-4.37, 5.89, 28.67], [-5.15, 8.77, 28.2], [-3.79, 7.88, 26.46], [-6.83, 7.62, 26.02], [-4.19, 5.78, 25.57], [-2.96, 4.94, 23.77], [-3.72, 7.92, 23.52], [-6.12, 7.2, 22.04], [-5.82, 6.92, 19.32], [-8.77, 6.45, 20.7], [-4.04, 7.78, 20.73], [1.18, 4.39, 31.84], [0.59, 7.16, 31.13], [3.23, 5.32, 31.13], [-1.4, 6.2, 29.08], [1.32, 4.32, 28.67], [0.55, 7.2, 28.2], [1.9, 6.31, 26.46], [-1.14, 6.04, 26.02], [1.5, 4.21, 25.57], [-6.44, 9.33, 23.65], [1.93, 6.26, 23.37], [-1.13, 6.04, 22.87], [0.11, 4.98, 21.23], [-2.88, 4.83, 20.62], [1.83, 6.21, 20.11], [-2.23, 9.12, 31.84], [-7.38, 5.59, 31.13], [-4.74, 3.75, 31.13], [-4.82, 10.92, 29.08], [-2.1, 9.04, 28.67], [-7.42, 5.62, 28.2], [-6.07, 4.73, 26.46], [-4.55, 10.77, 26.02], [-1.91, 8.93, 25.57], [-0.64, 8.1, 23.8], [-6.05, 4.72, 23.5], [-4.66, 10.85, 23.02], [-3.32, 10.03, 21.28], [-6.57, 9.75, 20.65], [-5.87, 4.96, 20.66], [-1.09, 1.24, 31.84], [-1.69, 4.01, 31.13], [0.95, 2.17, 31.13], [-3.68, 3.05, 29.08], [-0.96, 1.17, 28.67], [-1.73, 4.05, 28.2], [-0.38, 3.16, 26.46], [-3.42, 2.89, 26.02], [-0.77, 1.06, 25.57], [-8.37, 6.7, 23.68], [-0.38, 3.15, 23.45], [-3.36, 2.85, 22.83], [-2.0, 1.97, 21.15], [-0.92, 8.1, 20.65], [-0.64, 2.88, 19.32]], "relaxed_positions_A": [[-1.41, 7.88, 6.56], [-2.53, 11.02, 7.32], [-0.29, 6.32, 7.86], [-0.29, 9.42, 7.87], [-2.64, 7.87, 8.47], [-3.91, 11.02, 9.17], [-6.22, 4.73, 9.89], [-0.42, 7.87, 10.22], [-2.74, 7.88, 10.83], [-3.99, 11.02, 11.52], [-1.75, 6.3, 12.19], [-1.75, 9.45, 12.19], [-4.06, 7.87, 12.84], [-5.31, 4.71, 13.54], [-3.08, 11.0, 14.15], [-1.76, 7.86, 14.56], [-4.17, 7.84, 15.05], [-5.49, 4.68, 15.89], [-3.26, 6.23, 16.28], [-3.24, 9.32, 16.46], [-0.87, 7.7, 17.42], [-2.46, 11.01, 17.7], [-4.08, 9.74, 19.17], [-3.16, 7.11, 18.79], [-5.96, 7.88, 6.56], [2.02, 4.72, 7.32], [-4.85, 6.32, 7.86], [-4.85, 9.42, 7.87], [-7.19, 7.87, 8.47], [0.65, 4.72, 9.17], [2.88, 4.73, 9.89], [-4.97, 7.87, 10.22], [-7.29, 7.88, 10.83], [0.56, 4.72, 11.52], [-6.3, 6.3, 12.19], [-6.3, 9.45, 12.19], [0.5, 1.57, 12.84], [-5.31, 11.03, 13.52], [1.47, 4.84, 14.2], [-6.39, 7.95, 14.53], [0.43, 1.79, 15.12], [-5.34, 11.0, 15.85], [-7.83, 6.37, 16.39], [1.44, 3.32, 16.54], [-5.5, 7.75, 17.2], [2.77, 4.68, 17.93], [-0.23, 5.29, 18.94], [-7.8, 7.96, 18.68], [-1.41, 1.58, 6.56], [-2.53, 4.72, 7.32], [4.26, 6.32, 7.86], [-0.29, 3.12, 7.87], [1.92, 7.87, 8.47], [-3.91, 4.72, 9.17], [-1.67, 4.73, 9.89], [-0.42, 1.57, 10.22], [1.82, 7.88, 10.83], [-3.99, 4.72, 11.52], [2.81, 6.3, 12.19], [-1.75, 3.15, 12.19], [0.5, 7.87, 12.84], [-0.77, 4.74, 13.57], [-3.08, 4.59, 14.15], [-1.84, 1.55, 14.55], [0.46, 7.74, 15.25], [-0.88, 4.8, 16.03], [1.51, 6.28, 16.73], [-3.26, 3.16, 16.51], [-0.91, 1.86, 17.16], [-2.43, 4.84, 17.89], [-5.02, 3.86, 18.69], [1.54, 8.2, 18.96], [-4.57, 5.98, 31.92], [-5.17, 8.75, 31.21], [-2.53, 6.91, 31.22], [-7.16, 7.78, 29.17], [-4.44, 5.91, 28.76], [-5.21, 8.78, 28.29], [-3.85, 7.9, 26.54], [-6.89, 7.63, 26.1], [-4.25, 5.79, 25.66], [-2.96, 4.9, 23.87], [-3.67, 7.87, 23.59], [-6.02, 7.22, 22.02], [-5.78, 6.92, 19.36], [-8.76, 6.45, 20.78], [-3.98, 7.81, 20.77], [1.12, 4.4, 31.92], [0.53, 7.18, 31.21], [3.17, 5.33, 31.22], [-1.46, 6.21, 29.17], [1.26, 4.33, 28.76], [0.49, 7.21, 28.29], [1.84, 6.32, 26.54], [-1.2, 6.06, 26.1], [1.44, 4.22, 25.66], [-6.46, 9.22, 23.6], [1.89, 6.25, 23.45], [-1.16, 6.03, 22.9], [0.09, 4.94, 21.25], [-2.91, 4.82, 20.67], [1.78, 6.24, 20.22], [-2.29, 9.13, 31.92], [-7.44, 5.6, 31.21], [-4.8, 3.76, 31.22], [-4.88, 10.93, 29.17], [-2.16, 9.06, 28.76], [-7.48, 5.64, 28.29], [-6.13, 4.75, 26.54], [-4.62, 10.78, 26.1], [-1.97, 8.94, 25.66], [-0.66, 8.08, 23.88], [-6.02, 4.69, 23.54], [-4.71, 10.81, 23.07], [-3.31, 10.03, 21.34], [-6.57, 9.76, 20.54], [-5.88, 4.9, 20.63], [-1.16, 1.25, 31.92], [-1.75, 4.03, 31.21], [0.89, 2.18, 31.22], [-3.74, 3.06, 29.17], [-1.02, 1.18, 28.76], [-1.79, 4.06, 28.29], [-0.44, 3.17, 26.54], [-3.48, 2.91, 26.1], [-0.83, 1.07, 25.66], [-8.47, 6.66, 23.78], [-0.4, 3.13, 23.5], [-3.38, 2.83, 22.86], [-1.96, 2.02, 21.14], [-0.83, 8.06, 20.71], [-0.61, 2.88, 19.28]], "largest_force_eV_per_A": 0.029}, "notes_on_the_results": {"warnings": ["The joined cell has rearranged, moving an atom of Pd in Pd₃S by 1.5 Å and an atom of Si in YSi₂ by 1.9 Å, and another search could end elsewhere.", "The crystals have begun to react or mix, and the values include that. These atoms have lost at least half of their shortest bonds to their own crystal, and are bonded to the other: 1 Pd of Pd₃S (from S to Si).", "Alone, the slab of Pd₃S has rearranged, moving an atom of Pd by 1.2 Å. Its bare levels are that slab's, and the work is measured against it."]}, "run_times": ["structure search with the learned potential PET-MAD and D3 (132 atoms): 301 s on 16 vCPUs (AMD EPYC).", "r²SCAN+rVV10 relaxation of a slab in our DFT code, 7 runs (60 to 132 atoms): 43 to 339 s each on 16 vCPUs (AMD EPYC, Intel Xeon).", "r²SCAN+rVV10 single point of a slab in our DFT code, 7 runs (60 to 132 atoms): 50 to 691 s each on 16 vCPUs (Intel Xeon)."]}